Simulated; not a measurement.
{"series": "Guests making the same hops into vacancies of amorphous Zr₄₁Si₁₁N₄₈, in which only the guest changes", "guest": "Re", "host": "amorphous Zr₄₁Si₁₁N₄₈", "what": "One Re atom on a site of Zr, hopping into a vacancy of that site's element beside it. A real glass needn't diffuse by vacancies, which can close up, above all when it's warm.", "method": "Plane-wave PAW DFT in our DFT code, in neutral cells at the host's own lattice, with a Gaussian smearing of 0.1 eV and no vibrational terms. r²SCAN relaxed the atoms to about 0.025 eV/Å, and ran climbing-image elastic bands to 0.06, at the one k-point (¼, ¼, ¼) and without the program's default test that a top has only one unstable direction. Its energies are single points with a search for lower electronic states, on a shifted 2×2×2 mesh, with a smooth cutoff centred on 510 eV, and are extrapolated to no smearing. PBEsol and RPBE have the same structures, scaled to the host's volume in that functional, with no relaxation or search of their own, so a very low barrier can come out negative. They start from r²SCAN's state, or for a foreign guest from V to Ni afresh, with a moment on it.", "search": "The learned potential PET-MAD-S 1.6 tried 24 random vacancies, each with up to three of its nearest like atoms. 19 stayed open at both ends of a hop with a barrier, and each took its easiest such hop. r²SCAN ran 11 of them for the host's own atom, and these are among those that it confirmed. So they aren't a fair sample of all its sites, and probably favour that atom over a guest. A guest starts from that atom's band. The potential also relaxed three bowed paths for it, and r²SCAN ran the lowest that went another way, if that was about as low. Other neighbours' hops, and the vacancy's way back round the guest, weren't tried.", "definitions": "The substitution energy is that of exchanging a host atom for the guest, with both elements as reservoirs. It and the binding count from any lower state to which the host relaxed once its atom was put back (host_settled_by_eV). A vacancy's formation energy is against its own element too. The binding is positive where the guest makes the vacancy cheaper to form. The barrier is the path's top over its start. The activation over the host's own atom is the guest's barrier, less that atom's on the same hop and less the binding. An element's reference is its crystal, relaxed in each functional: hexagonal close-packed Re; hexagonal close-packed Zr. A rate is (kT/h) exp(−barrier/kT), with that prefactor assumed, for a guest that is already at the start. It ignores the hop back, and so is no rate of diffusion. Neighbours lie within 0.45 Å of the sum of the two covalent radii. Charges and volumes are Bader's, and are null where the program warned of unstable basins at or beside the guest, and for Be, whose charges proved erratic. Moments are Hirshfeld's, and in a host that is otherwise no magnet a small one on the cell alone may be an artefact. atoms_near lists those within 3.6 Å of the guest, by their x, y and z from it in Å. band is at the one k-point, and gives each image's distance of the guest from its start in Å, and its energy in eV. Of the other bands, an unfinished one was usually stopped as too high, so its top is no saddle, and one to no well ends under 0.05 eV below its top. band's_warnings are the program's own codes. estimated_change_at_a_relaxed_volume_eV comes from the pressures and the bulk modulus, and isn't included in any value.", "lab_check": "This sort of host hasn't been checked. In metallic glasses, changes between guests in the main method's mean activation over the host's own atom missed those in measured activation energies of diffusion by 105% of their size.", "known_errors": "Sites differ, and one guest's barriers in one host scatter by a median 60% of their mean. A missed path leaves a barrier too high. Twice as many bowed paths from another seed moved 48 barriers by a mean of 0.000 eV (0.0% of their mean size). Going from the one k-point to the mesh moved 1309 barriers of voids and vacancies by a mean of 0.05 eV (5% of their mean size), and a 3×3×3 mesh then moved 16 voids' barriers by a mean of 0.02 eV (1% of their mean size). VASP's r²SCAN, on the same structures, differed from 23 barriers by a mean of 0.005 eV (0.5% of their mean size). The test of a top's order left 13 voids' barriers unchanged, 12 of them in metallic glasses. Three more, in trial cells of nitrides, gave no comparison, as the repeat found a lower start. No larger cell was tried.", "the_host": {"cells": "3 periodic cells with no surface, chosen from four or five for a low energy and no strong Bragg peak, though so small a cell can be partly ordered or demixed. Learned potentials quenched them from the melt (NEP89, under 1 GPa, at about 100 and 500 K/ps; PET-MAD-S 1.6 at about 200 K/ps), with springs to keep hot anions from pairing. The learned PET-MAD-S 1.6 annealed each briefly and kept whichever of 430 or more local disturbances, swaps of unlike atoms among them, lowered it, and r²SCAN relaxed it to about zero stress. Such a glass can still settle further, and a deposited film can be more porous, less pure or crystalline.", "atoms_in_a_cell": {"N": 54, "Si": 12, "Zr": 46}, "in_r²SCAN_without_spin": {"density_g_cm3": 5.44, "one_cell's_rough_bulk_modulus_GPa": 140, "states_at_the_Fermi_level_per_eV_and_atom": 0.15}}, "over_the_hops": {"on_Zr_sites": {"substitution_energy_eV": {"count": 4, "mean": {"r²SCAN": 4.1, "PBEsol": 3.83, "RPBE": 3.78}, "r²SCAN's_range": [3.03, 5.7], "r²SCAN's_standard_error": 0.57, "methods'_agreement_beyond_0.05_eV": {"on_each_member's_sign": {"agree": 4, "disagree": 0}, "on_each_pair's_order": {"agree": 6, "disagree": 0}}}, "binding_to_the_vacancy_eV": {"count": 3, "mean": {"r²SCAN": -0.27, "PBEsol": -0.13, "RPBE": -0.17}, "r²SCAN's_range": [-1.15, 0.49], "r²SCAN's_standard_error": 0.48, "methods'_agreement_beyond_0.05_eV": {"on_each_member's_sign": {"agree": 2, "disagree": 0, "too_close_to_tell": 1}, "on_each_pair's_order": {"agree": 3, "disagree": 0}}}, "barrier_eV": {"count": 4, "mean": {"r²SCAN": 1.77, "PBEsol": 1.9, "RPBE": 1.68}, "r²SCAN's_range": [1.35, 2.44], "r²SCAN's_standard_error": 0.26, "methods'_agreement_beyond_0.05_eV": {"on_each_member's_sign": {"agree": 4, "disagree": 0}, "on_each_pair's_order": {"agree": 5, "disagree": 0, "too_close_to_tell": 1}}}, "activation_over_the_host's_own_atom_eV": {"count": 3, "mean": {"r²SCAN": -0.32, "PBEsol": -0.34, "RPBE": -0.32}, "r²SCAN's_range": [-1.43, 1.55], "r²SCAN's_standard_error": 0.94, "methods'_agreement_beyond_0.05_eV": {"on_each_member's_sign": {"agree": 3, "disagree": 0}, "on_each_pair's_order": {"agree": 3, "disagree": 0}}}}}, "hops": [{"hop": 1, "cell": 1, "between_sites_of": "Zr", "doubts": ["Some of these results are doubtful; see the notes after them."], "barrier_eV": {"r²SCAN": 1.38, "PBEsol": 1.61, "RPBE": 1.44}, "substitution_energy_eV": {"r²SCAN": 3.66, "PBEsol": 3.52, "RPBE": 3.34}, "binding_to_the_vacancy_eV": {"r²SCAN": -0.15, "PBEsol": -0.05, "RPBE": -0.05}, "activation_over_the_host's_own_atom_eV": {"r²SCAN": -1.08, "PBEsol": -1.12, "RPBE": -1.02}, "barrier_of_the_host's_own_atom_eV": {"r²SCAN": 2.61, "PBEsol": 2.78, "RPBE": 2.51}, "vacancy's_formation_energy_with_no_guest_eV": {"r²SCAN": 1.91, "PBEsol": 2.04, "RPBE": 1.53}, "barrier_in_VASP_on_the_same_structures_eV": {"r²SCAN": 1.39}, "log10_of_the_hop's_rate_per_s": {"100 °C": {"r²SCAN": -5.8, "PBEsol": -8.8, "RPBE": -6.5, "spread": 3.0}, "400 °C": {"r²SCAN": 2.8, "PBEsol": 1.1, "RPBE": 2.4, "spread": 1.7}}, "in_r²SCAN": {"with_no_vacancy": {"distance_from_the_site_Å": 0.4, "neighbours": {"N": {"count": 4, "shortest_Å": 2.02, "mean_Å": 2.13}, "Si": {"count": 1, "shortest_Å": 2.56, "mean_Å": 2.56}, "Zr": {"count": 7, "shortest_Å": 2.79, "mean_Å": 3.15}}, "charge_e": 0.62, "volume_Å³": 17.9, "moment_μB": 0.0}, "at_the_start": {"neighbours": {"N": {"count": 3, "shortest_Å": 1.86, "mean_Å": 1.95}, "Si": {"count": 1, "shortest_Å": 2.39, "mean_Å": 2.39}, "Zr": {"count": 6, "shortest_Å": 2.83, "mean_Å": 3.31}}, "charge_e": 0.78, "volume_Å³": 18.7, "moment_μB": 0.0}, "at_the_top": {"neighbours": {"N": {"count": 2, "shortest_Å": 1.92, "mean_Å": 2.01}, "Si": {"count": 1, "shortest_Å": 2.5, "mean_Å": 2.5}, "Zr": {"count": 5, "shortest_Å": 2.78, "mean_Å": 3.12}}, "charge_e": 0.07, "volume_Å³": 24.5, "moment_μB": 0.0}, "moving_most_across_the_top": "Si, 3.2 Å from the guest", "jump_Å": 2.23, "neighbours_left_behind": 5, "other_atoms_that_moved_over_1_Å": [], "band": [[0.0, 0.0], [0.8, 1.02], [1.3, -0.24], [1.5, -0.37], [1.3, 0.46], [1.4, 1.41], [2.1, 0.57], [2.2, 1.25]], "band's_warnings": ["neb_end_point"], "other_bands'_tops_eV": ["1.51"], "moved_with_spin": false, "rise_in_the_cell's_pressure_from_start_to_top_GPa": -0.03, "estimated_change_at_a_relaxed_volume_eV": {"barrier": 0.0}}, "notes_on_the_results": {"doubts": ["Between its ends the band dips 0.4 eV below both, so the barrier isn't that of leaving the lowest state on the way."]}}, {"hop": 2, "cell": 2, "between_sites_of": "Zr", "barrier_eV": {"r²SCAN": 2.44, "PBEsol": 2.54, "RPBE": 2.15}, "end_over_start_eV": {"r²SCAN": 2.11, "PBEsol": 2.09, "RPBE": 1.86}, "substitution_energy_eV": {"r²SCAN": 3.03, "PBEsol": 2.79, "RPBE": 2.81}, "binding_to_the_vacancy_eV": {"r²SCAN": -1.15, "PBEsol": -0.95, "RPBE": -0.96}, "activation_over_the_host's_own_atom_eV": {"r²SCAN": 1.55, "PBEsol": 1.29, "RPBE": 1.33}, "barrier_of_the_host's_own_atom_eV": {"r²SCAN": 2.05, "PBEsol": 2.2, "RPBE": 1.78}, "vacancy's_formation_energy_with_no_guest_eV": {"r²SCAN": 2.21, "PBEsol": 2.77, "RPBE": 2.02}, "log10_of_the_hop's_rate_per_s": {"100 °C": {"r²SCAN": -20.1, "PBEsol": -21.4, "RPBE": -16.2, "spread": 5.2}, "400 °C": {"r²SCAN": -5.1, "PBEsol": -5.8, "RPBE": -3.0, "spread": 2.8}}, "in_r²SCAN": {"with_no_vacancy": {"distance_from_the_site_Å": 0.2, "neighbours": {"N": {"count": 5, "shortest_Å": 2.07, "mean_Å": 2.14}, "Si": {"count": 1, "shortest_Å": 2.89, "mean_Å": 2.89}, "Zr": {"count": 7, "shortest_Å": 2.83, "mean_Å": 3.05}}, "charge_e": 0.96, "volume_Å³": 14.9, "moment_μB": 0.0}, "at_the_start": {"neighbours": {"N": {"count": 5, "shortest_Å": 1.97, "mean_Å": 2.08}, "Si": {"count": 1, "shortest_Å": 2.94, "mean_Å": 2.94}, "Zr": {"count": 6, "shortest_Å": 2.97, "mean_Å": 3.15}}, "charge_e": 1.52, "volume_Å³": 13.6, "moment_μB": 0.0, "atoms_near": "N 1.59 0.47 1.06; N 0.67 -1.68 -0.78; N -1.52 1.32 0.28; N 0.75 1.24 -1.66; N -0.47 -0.97 1.92; Si -2.29 -1.23 -1.37; Zr 2.63 1.17 -0.71; Zr -1.43 1.61 -2.08; Zr -1.25 0.93 2.57; Zr 1.56 -1.57 2.17; Zr 0.99 -0.52 -2.92; N 3.00 -0.51 -1.92"}, "at_the_top": {"neighbours": {"N": {"count": 4, "shortest_Å": 1.85, "mean_Å": 2.06}, "Si": {"count": 1, "shortest_Å": 2.95, "mean_Å": 2.95}, "Zr": {"count": 6, "shortest_Å": 2.88, "mean_Å": 3.22}}, "charge_e": 1.44, "volume_Å³": 15.3, "moment_μB": 0.0}, "moving_most_across_the_top": "the guest", "at_the_end": {"neighbours": {"N": {"count": 5, "shortest_Å": 1.88, "mean_Å": 2.04}, "Zr": {"count": 6, "shortest_Å": 2.91, "mean_Å": 3.13}}, "charge_e": 1.82, "volume_Å³": 13.1, "moment_μB": 0.0}, "jump_Å": 3.01, "neighbours_left_behind": 9, "other_atoms_that_moved_over_1_Å": ["N 1.1"], "band": [[0.0, 0.0], [0.4, 0.13], [0.6, 0.32], [1.1, 0.86], [1.3, 1.66], [1.7, 1.91], [2.1, 0.88], [2.3, 1.02], [2.5, 2.43], [3.0, 2.05]], "moved_with_spin": false, "rise_in_the_cell's_pressure_from_start_to_top_GPa": 0.73, "estimated_change_at_a_relaxed_volume_eV": {"barrier": 0.05}}}, {"hop": 3, "cell": 2, "between_sites_of": "Zr", "no_binding": "Beside the vacancy the guest led to an arrangement that is lower for the host's own atom too, and that gain would count as binding.", "doubts": ["Some of these results are doubtful; see the notes after them."], "barrier_eV": {"r²SCAN": 1.35, "PBEsol": 1.19, "RPBE": 1.36}, "end_over_start_eV": {"r²SCAN": -0.21, "PBEsol": -0.59, "RPBE": 0.09}, "substitution_energy_eV": {"r²SCAN": 4.01, "PBEsol": 3.82, "RPBE": 3.75}, "barrier_of_the_host's_own_atom_eV": {"r²SCAN": 0.39, "PBEsol": 0.32, "RPBE": 0.45}, "vacancy's_formation_energy_with_no_guest_eV": {"r²SCAN": 4.47, "PBEsol": 4.95, "RPBE": 3.87}, "log10_of_the_hop's_rate_per_s": {"100 °C": {"r²SCAN": -5.4, "PBEsol": -3.1, "RPBE": -5.5, "spread": 2.4}, "400 °C": {"r²SCAN": 3.0, "PBEsol": 4.3, "RPBE": 3.0, "spread": 1.3}}, "in_r²SCAN": {"with_no_vacancy": {"distance_from_the_site_Å": 0.2, "neighbours": {"N": {"count": 5, "shortest_Å": 2.04, "mean_Å": 2.17}, "Zr": {"count": 9, "shortest_Å": 2.78, "mean_Å": 3.21}}, "charge_e": 1.13, "volume_Å³": 15.6, "moment_μB": 0.0}, "at_the_start": {"neighbours": {"N": {"count": 3, "shortest_Å": 1.82, "mean_Å": 1.98}, "Zr": {"count": 7, "shortest_Å": 2.87, "mean_Å": 3.18}}, "charge_e": 0.66, "volume_Å³": 19.7, "moment_μB": 0.0, "cell's_moment_μB": 0.8}, "at_the_top": {"neighbours": {"N": {"count": 4, "shortest_Å": 1.81, "mean_Å": 2.12}, "Zr": {"count": 6, "shortest_Å": 2.84, "mean_Å": 3.07}}, "charge_e": 0.88, "volume_Å³": 19.5, "moment_μB": 0.1, "cell's_moment_μB": 0.8, "atoms_near": "N -0.85 -0.29 1.57; N 1.91 0.11 0.34; N -0.33 -0.92 -1.83; N 0.71 -2.54 0.13; Zr 1.28 -1.57 1.99; Zr 1.94 -1.70 -1.31; Zr -2.29 0.07 -1.84; Zr -0.76 1.84 2.37; Zr 1.94 2.36 1.07; Zr 0.40 0.61 -3.33; N 2.26 -0.04 -2.61; N 0.03 3.36 0.95; N 1.17 2.33 -2.41"}, "moving_most_across_the_top": "N, 2.6 Å from the guest", "at_the_end": {"neighbours": {"N": {"count": 5, "shortest_Å": 1.96, "mean_Å": 2.06}, "Zr": {"count": 8, "shortest_Å": 2.81, "mean_Å": 3.34}}, "charge_e": 1.77, "volume_Å³": 13.9, "moment_μB": 0.4, "cell's_moment_μB": 0.6, "moment's_size_in_each_method_μB": {"r²SCAN": 0.4, "PBEsol": 0.0, "RPBE": 0.0}}, "jump_Å": 2.73, "neighbours_left_behind": 6, "other_atoms_that_moved_over_1_Å": ["N 1.3"], "band": [[0.0, 0.0], [0.3, 0.13], [0.4, 0.53], [0.8, 0.34], [0.9, 1.33], [1.3, 0.27], [1.5, 0.18], [1.8, 1.24], [2.3, -0.02], [2.4, -0.04], [2.7, -0.27]], "moved_with_spin": false, "rise_in_the_cell's_pressure_from_start_to_top_GPa": -0.42, "estimated_change_at_a_relaxed_volume_eV": {"barrier": 0.01}}, "notes_on_the_results": {"doubts": ["At the start, a host atom lies over 1 Å from its place in the hop of the host's own atom."]}}, {"hop": 4, "cell": 3, "between_sites_of": "Zr", "barrier_eV": {"r²SCAN": 1.9, "PBEsol": 2.26, "RPBE": 1.78}, "end_over_start_eV": {"r²SCAN": 0.58, "PBEsol": 0.64, "RPBE": 0.64}, "substitution_energy_eV": {"r²SCAN": 5.7, "PBEsol": 5.19, "RPBE": 5.19}, "binding_to_the_vacancy_eV": {"r²SCAN": 0.49, "PBEsol": 0.62, "RPBE": 0.49}, "activation_over_the_host's_own_atom_eV": {"r²SCAN": -1.43, "PBEsol": -1.19, "RPBE": -1.28}, "barrier_of_the_host's_own_atom_eV": {"r²SCAN": 2.83, "PBEsol": 2.83, "RPBE": 2.58}, "vacancy's_formation_energy_with_no_guest_eV": {"r²SCAN": 5.22, "PBEsol": 5.4, "RPBE": 4.23}, "log10_of_the_hop's_rate_per_s": {"100 °C": {"r²SCAN": -12.8, "PBEsol": -17.6, "RPBE": -11.1, "spread": 6.5}, "400 °C": {"r²SCAN": -1.1, "PBEsol": -3.8, "RPBE": -0.1, "spread": 3.7}}, "host_settled_by_eV": {"r²SCAN": 0.1}, "in_r²SCAN": {"with_no_vacancy": {"distance_from_the_site_Å": 0.2, "neighbours": {"N": {"count": 5, "shortest_Å": 1.77, "mean_Å": 2.02}, "Zr": {"count": 6, "shortest_Å": 2.9, "mean_Å": 3.41}}, "charge_e": 1.92, "volume_Å³": 13.8, "moment_μB": 0.0}, "at_the_start": {"neighbours": {"N": {"count": 4, "shortest_Å": 1.8, "mean_Å": 1.87}, "Zr": {"count": 5, "shortest_Å": 3.03, "mean_Å": 3.42}}, "charge_e": 2.03, "volume_Å³": 14.7, "moment_μB": 0.0}, "at_the_top": {"neighbours": {"N": {"count": 3, "shortest_Å": 1.75, "mean_Å": 1.82}, "Si": {"count": 1, "shortest_Å": 2.91, "mean_Å": 2.91}, "Zr": {"count": 5, "shortest_Å": 3.36, "mean_Å": 3.52}}, "charge_e": 1.86, "volume_Å³": 17.3, "moment_μB": 0.0, "atoms_near": "N 1.74 0.10 0.03; N -0.40 -1.72 -0.55; N -0.82 1.44 -0.84; N -0.88 -1.38 2.28; Si -2.53 0.92 -1.09; N -2.90 0.44 0.55; N 0.86 1.39 2.89; Zr -0.87 -3.08 1.03; Zr -1.50 -2.30 -2.17; Zr 0.50 3.35 -0.92; N -2.91 -0.53 -2.02"}, "moving_most_across_the_top": "the guest", "at_the_end": {"neighbours": {"N": {"count": 5, "shortest_Å": 1.77, "mean_Å": 2.05}, "Zr": {"count": 5, "shortest_Å": 3.02, "mean_Å": 3.45}}, "charge_e": 1.98, "volume_Å³": 13.7, "moment_μB": 0.0}, "jump_Å": 2.98, "neighbours_left_behind": 6, "other_atoms_that_moved_over_1_Å": ["N 1.1"], "band": [[0.0, 0.0], [0.1, 0.26], [0.1, 0.46], [0.7, 1.32], [1.1, 1.47], [1.3, 1.52], [1.5, 1.43], [1.7, 1.57], [1.9, 1.32], [2.5, 1.95], [3.0, 0.56]], "moved_with_spin": false, "rise_in_the_cell's_pressure_from_start_to_top_GPa": 0.72, "estimated_change_at_a_relaxed_volume_eV": {"barrier": -0.05}}}], "run_times": ["r²SCAN relaxations and elastic bands in our DFT code, for a hop into a vacancy, 4 runs (111 atoms): 23 to 46 s each on one H200.", "searches for lower electronic states, and single points in r²SCAN, PBEsol and RPBE, in our DFT code, 7 runs (111 to 112 atoms): 25 to 129 s each on one H200.", "a search for paths on the learned potential PET-MAD-S 1.6, 4 runs (111 atoms): 860 to 978 s each on 4 vCPUs (AMD EPYC).", "r²SCAN relaxations and elastic bands in our DFT code, for a hop into a vacancy, 4 runs (111 atoms): 66 to 96 s each on one H100.", "searches for lower electronic states, and single points in r²SCAN, PBEsol and RPBE, in our DFT code, 9 runs (111 to 112 atoms): 31 to 160 s each on one H100.", "r²SCAN relaxations in our DFT code, of a guest on the host's site, 4 runs (112 atoms): 132 to 237 s each on 8 vCPUs (AMD EPYC 9755).", "r²SCAN relaxation of an element's crystal in our DFT code, 2 runs (2 atoms): 12 to 13 s each on 8 vCPUs (AMD EPYC).", "PBEsol relaxation of an element's crystal in our DFT code, 2 runs (2 atoms): 8 to 9 s each on 8 vCPUs (AMD EPYC).", "RPBE relaxation of an element's crystal in our DFT code, 2 runs (2 atoms): 9 to 10 s each on 8 vCPUs (AMD EPYC)."]}